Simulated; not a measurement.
{"defect": "a dangling bond on In, backed by two P and one O", "passivant": "Ge in place of the In", "place": "0.4 Å into the InP from interface 1, the upper cation-terminated (001) face of InP under Al₂O₃", "stack": "Al₂O₃ on In-terminated InP(001)", "series": ["one dangling bond's passivants (at H114, a dangling bond on In, backed by two P and one O) in a stack of Al₂O₃ on In-terminated InP(001), by the passivant"], "model": "The clean cell has 262 atoms and is 11.8 × 11.8 Å in the plane. It repeats 19 Å of InP and 13 Å of amorphous Al₂O₃, with no vacuum. The cell is a periodic stack of 19 Å of InP(001), at its own r²SCAN lattice in the plane, and 13 Å of amorphous Al₂O₃, of about 3.2 g/cm³. The channel's two faces have 34 In–O and 2 In–H bonds. The film has just enough oxygen to close every shell. The learned potentials NEP89 and PET-MAD melted the film and cooled it over about 140 ps, with restraints that kept the faces' chosen bonds, the layers and a small dipole, and kept it from crystallising. It was chosen from several such quenches for a clean gap and a weak field in the channel, in r²SCAN, as Al₂O₃ on cation-terminated In₀.₅Ga₀.₅As(001), whose elements were then changed. r²SCAN made and undid 12 defects in it, to let it settle, and relaxed its atoms and its period. A real interface has many local structures, and this is only one model. The disorder of so small a cell leaves a built-in field of about 0.5 V/nm in the film, in HSE06, which shifts its levels with depth.", "method": "Plane-wave PAW DFT in our DFT code, with waves that fade out about a cutoff of 510 eV and end at 561, the one k-point (¼, ¼, ¼) and 0.01 eV of Gaussian smearing. The meta-GGA r²SCAN and the screened hybrid HSE06 each relaxed all the atoms, at a fixed lattice. The learned potential PET-MAD, which knows no charge, relaxed 9 starts of the bare defect and 15 with the passivant, and proposed their forms. Rough neutral single points, and then the relaxed states' orbitals, suggested which charges could be stable with the Fermi level between about -1.6 and 2.9 eV on HSE06's scale below. No charge past ±4 was tried, nor past ±2 in a cell that differs from the clean one only by an O atom or an added H. r²SCAN relaxed the likeliest forms, and any that were built by rule, with the charge +1, 0 or −1 when bare and +2, +1, 0, −1 or −2 with the passivant. HSE06 relaxed the lowest of them, and further starts. Each charge's lowest state was then solved again with a free spin and a search for lower electronic states. A charge counts only if it stays at the defect, and its periodic images are removed by this study's own solution of Komsa and Pasquarello's model for layered dielectrics. The single points are only of the charges that HSE06 holds. So small a cell can't show a shallow level. A layer's band edges are calculated apart, in the same functional on a k-mesh, and lined up by the potential at its inner atoms. They are the bulk material's, and lack a thin layer's confinement, though a monolayer's are those of the lone sheet. A crystal's have r²SCAN's shift from spin–orbit coupling, which nothing else has, and a glass's lie in the tails of its bands. No energy has vibrations or temperature.", "known_errors": "Against 10 measured activation energies of H₂'s reaction with dangling bonds and of the H's loss, with zero-point terms, HSE06 was 0.35 eV off on average (16% of their size). That missed our marks, but beat predicting no change between like cases. The others' mean misses were: HISS 0.36 eV (17%), r²SCAN 0.39 eV (18%). At the Si and Ge of a channel, its barriers counted from H₂ in the gas were on average 0.33 eV too low (21%), and its energies to free an H atom 0.48 eV too high (18%). Some of the measured barriers count from H₂ dissolved in the oxide, which could move that first error by 0.1 eV (6%) either way. Those are all in Si, SiGe, SiC or SiO₂, and no other material's, passivant's or step's energy was checked. r²SCAN's anharmonic X–H stretches were on average 2.6% from 12 measured ones, some of them on free surfaces. That failed our check, as it did no better between like cases than predicting no change. Against 10 measured levels of dangling bonds at Si and SiC under SiO₂, HSE06 was 0.58 eV off on average (28% of the gap). That failed our check, as it did no better between like cases than predicting no change. On Si its +1/0 levels were on average 0.31 eV too low (28%), and its 0/−1 levels 0.13 eV too high (12%). On SiC those of a C adatom over a second-layer C, which may not be the measured centre, were 2.01 eV too high (62%). Against 46 measured levels of main-group defects in bulk crystals, placed in the middle of such stacks' channels, HSE06 gave a value for 43, and was 0.13 eV off on average (7% of the gap). That missed our marks, but beat predicting no change between like cases. Against 24 measured levels of transition metals placed likewise, HSE06 was 0.18 eV off on average (13% of the gap). That passed our check. Against 9 measured levels in insulators, which are less surely assigned, HSE06 gave a value for 7, and was 0.54 eV off on average (8% of the insulator's calculated gap), mostly too low. That missed our marks, but beat predicting no change between like cases. Against 36 measured valence offsets at insulators, HSE06 was 0.73 eV off on average (36% of their size), mostly too low. That missed our marks, but beat predicting no change between like cases. HSE06's isotropic hyperfine couplings were a median of 22% from 9 measured ones. That missed our marks, but beat predicting no change between like cases. This stack's HSE06 barrier for electrons from the valence edge of InP into amorphous Al₂O₃, as a mean over its interfaces, is 0.16 eV (4%) over the median of 2 laboratories' measurements, which span 0.6 eV. A 4×4 k-mesh moved r²SCAN's formation energies of seven defects by up to 0.03 eV (about 1%) in a stack on Si that is 12 Å wide, and a Si vacancy's by 0.18 eV (about 5%) in one of 11 Å. The search for forms had one round unless the method says two, and it can miss a lower one, above all in a glass. After one round, a harder search put some charge over 0.1 eV lower in r²SCAN in 18 of 70 random defects, by 0.55 eV on average (19% of those formation energies) and up to 1.3. After two, a third round did so in 8 of 50 others, by 0.47 eV on average (23% of those formation energies) and up to 1.0. A state with fewer than two unpaired electrons had our DFT code's light search for lower electronic states, and its standard one lowered none of 180 such states. In 139 defects, VASP's r²SCAN levels on the same structures differed by 0.02 eV on average (0.8% of the first layer's HSE06 gap). In 73 cases drawn at random, a wider search from another seed found a passivated form over 0.1 eV lower in r²SCAN for 21, by up to 3.44 eV (74% of its binding energy). In 69 cases, VASP's r²SCAN binding energy on the same structures differed by 0.03 eV on average (0.5%).", "notes": ["Bare: In HSE06's charge +1 the stack has rebonded well beyond the defect, and an atom over 5 Å away has moved by over 1 Å. Its energy and levels include that rearrangement.", "Bare: At a level outside the gap of InP, one of the two charges would in time give its carrier to those bands. It stays at the defect here, since this thin cell's gap is wider or its own atoms hold it.", "With the passivant: Other charges were tried only in r²SCAN, which gave none that HSE06 took up. This cell can't show a shallow level."], "conventions": "Edges, levels and orbitals count from each functional's own valence edge of InP, where that layer comes nearest to the bare defect. A built-in field makes that edge vary with depth, which moves any energy that changes the charge. A binding energy is what it takes to remove the passivant, and a reaction energy is negative where passivation gives energy off. A solid element has its r²SCAN structure, a dense k-mesh, and no spin unless it's Cr, Mn, Fe, Co or Ni. A hybrid's energy for a metal is a doubtful zero, as the program often warned there of an unstable state, and its search lowered Co and Ni by 0.1 to 0.3 eV an atom. An energy at an edge or at mid-gap has the Fermi level there in InP, and each defect in its lowest held charge. Atoms keep their numbers in the clean stack, added ones follow those, and z runs across the layers. Each near atom is at its periodic image nearest the defect, so a bond may cross the cell's edge. An IAO charge is an atom's charge in our DFT code's intrinsic atomic orbitals.", "band_edges_eV": {"HSE06": {"InP": {"valence": 0.0, "conduction": 1.32}, "amorphous Al₂O₃": {"valence": -1.72, "conduction": 3.72}}, "HISS": {"InP": {"valence": 0.0, "conduction": 1.7}, "amorphous Al₂O₃": {"valence": -2.18, "conduction": 4.32}}, "TASK": {"InP": {"valence": 0.0, "conduction": 1.78}, "amorphous Al₂O₃": {"valence": -1.25, "conduction": 4.87}}, "r²SCAN": {"InP": {"valence": 0.0, "conduction": 1.0}, "amorphous Al₂O₃": {"valence": -1.15, "conduction": 3.22}}, "G₀W₀ from HSE06, in the bulk crystal, on HSE06's scale, with no like correction to the defect's levels": {"known_error": "G₀W₀'s edges aren't shown to be better than the hybrids'. It has no vertex terms or vibrations, its gap of Si is 1.41 eV, or 26% over the 1.12 measured at room temperature, and a start from r²SCAN made seven crystals' gaps 6 to 15% narrower.", "InP": {"valence": -0.57, "conduction": 0.9}}}, "effect on the gap of InP": {"bare, it has a deep level in the gap; with the passivant, it is neutral across the gap": ["HSE06", "HISS", "r²SCAN"]}, "lowest_held_charges_as_the_Fermi_level_rises_through_that_gap": {"bare": {"HSE06": ["+1", "0"], "HISS": ["+1", "0"], "TASK": ["+1", "0", "−1"], "r²SCAN": ["+1", "0"]}, "passivated": {"HSE06": ["0"], "HISS": ["0"], "r²SCAN": ["0"]}}, "charge_transition_levels_eV": {"bare": {"0/−1": {"HSE06": 1.44, "HISS": 1.72, "TASK": 1.39, "r²SCAN": 1.17}}, "passivated": "No deep level was found."}, "agreement_of_the_functionals": {"all_give_the_reaction_with_the_elements_one_sign": true, "all_give_one_effect_on_the_gap": true}, "bare_at_mid-gap_in_HSE06": [{"charge": "+1", "net_spin_moment_mu_B": 0, "atoms": [{"atom": "In102", "bonds_angstrom": {"O108": 2.072, "P94": 2.462, "P93": 2.551}, "bond_angles_degrees": [110.5, 121.4, 124.2], "iao_charge": 0.74, "iao_charge_in_the_clean_stack": 0.58}, {"atom": "P94", "bonds_angstrom": {"In102": 2.462, "In81": 2.561, "In86": 2.586}, "bond_angles_degrees": [90.2, 100.1, 109.5], "iao_charge": -0.36, "iao_charge_in_the_clean_stack": -0.35}, {"atom": "In97", "bonds_angstrom": {"O109": 2.044, "O107": 2.089, "O112": 2.211, "P91": 2.562}, "bond_angles_degrees": [81.3, 96.4, 103.8, 114.3, 116.6, 141.4], "iao_charge": 1.03, "iao_charge_in_the_clean_stack": 0.86}, {"atom": "In99", "bonds_angstrom": {"O105": 2.066, "O111": 2.146, "P89": 2.468, "P96": 2.773}, "bond_angles_degrees": [81.9, 103.3, 106.0, 113.2, 118.3, 134.4], "iao_charge": 0.9, "iao_charge_in_the_clean_stack": 1.0}, {"atom": "O184", "bonds_angstrom": {"Al202": 1.724, "Al143": 1.806, "Al207": 1.85}, "bond_angles_degrees": [88.0, 131.8, 132.0], "iao_charge": -0.91, "iao_charge_in_the_clean_stack": -0.9}, {"atom": "O112", "bonds_angstrom": {"Al180": 1.783, "In100": 2.121, "In97": 2.211}, "bond_angles_degrees": [105.9, 120.6, 126.3], "iao_charge": -0.86, "iao_charge_in_the_clean_stack": -0.88}, {"atom": "Al143", "bonds_angstrom": {"O105": 1.723, "O162": 1.746, "O238": 1.783, "O184": 1.806}, "bond_angles_degrees": [85.5, 94.9, 107.0, 110.3, 118.0, 131.8], "iao_charge": 1.31, "iao_charge_in_the_clean_stack": 1.32}], "new_bonds_angstrom": {"In97–O112": 2.21, "Al143–O184": 1.81}, "broken_bonds_angstrom": {"P94–In97": 3.37, "In99–O184": 3.08, "O112–Al143": 2.78}, "largest_move_of_a_host_atom_angstrom": {"within 5 Å": 0.6, "beyond": 1.04}, "localised_orbitals": [{"eV": 2.22, "spin": "both", "filling": 0.0, "share_on_the_near_atoms": 0.56, "largest_shares": {"In102": 0.24, "P93": 0.05, "In85": 0.04, "In86": 0.04}}], "included_correction_for_periodic_images_eV": 0.06}], "passivated_in_HSE06": [{"charge": "0", "net_spin_moment_mu_B": 0, "atoms": [{"atom": "Ge263", "bonds_angstrom": {"O108": 1.922, "P94": 2.521, "P93": 2.682}, "bond_angles_degrees": [97.3, 100.8, 111.9], "iao_charge": 0.51}], "new_bonds_angstrom": {"P93–Ge263": 2.68, "P94–Ge263": 2.52, "O108–Ge263": 1.92}, "largest_move_of_a_host_atom_angstrom": {"within 5 Å": 0.19, "beyond": 0.04}, "included_correction_for_periodic_images_eV": 0.0, "near_atoms_angstrom": {"Ge263": [0.0, 0.0, 0.0], "O108": [-1.08, -1.45, 0.65], "P94": [1.4, -1.2, -1.72], "P93": [-1.35, 1.57, -1.7], "Al241": [-0.94, -1.48, 2.52], "O182": [-0.37, 0.16, 3.24], "O231": [2.49, -0.44, 2.57], "O167": [-2.65, -0.73, 2.65], "O256": [0.61, -2.46, 2.88], "In101": [-2.85, -2.57, -0.03], "Al147": [1.35, 0.34, 3.7], "In97": [3.19, -2.43, -0.29], "O111": [3.56, 1.68, 1.46], "In86": [0.03, -2.6, -3.36], "O109": [2.62, -2.93, 1.64], "In103": [-2.51, 3.48, -0.49], "In81": [2.91, 0.28, -3.23]}}], "charges_tried_and_not_held_with_the_passivant": {"r²SCAN": {"+2": "the charge or a change of bonds went elsewhere in the stack", "+1": "the charge or a change of bonds went elsewhere in the stack", "−1": "an electron lay in the stack's own empty states, wholly or in part", "−2": "the charge or a change of bonds went elsewhere in the stack"}}, "run_times": ["r²SCAN relaxation in our DFT code, 9 runs (261 to 262 atoms): 101 to 369 s each on 16 vCPUs (AMD EPYC).", "search of the defect's forms with the learned potential PET-MAD, 2 runs (261 atoms): 143 to 206 s each on 16 vCPUs (AMD EPYC).", "r²SCAN single point with a search for lower states in our DFT code, 4 runs (261 to 262 atoms): 168 to 604 s each on 16 vCPUs (AMD EPYC).", "r²SCAN rough single points on the proposed forms in our DFT code, 3 runs (261 atoms): 78 to 145 s each on 16 vCPUs (AMD EPYC, Intel Xeon).", "HSE06 relaxation in our DFT code (262 atoms): 233 s on 32 vCPUs (AMD EPYC).", "HSE06 single point with a search for lower states in our DFT code, 2 runs (261 to 262 atoms): 45 to 54 s each on one H200.", "HSE06 relaxation in our DFT code, 3 runs (261 atoms): 19 to 36 s each on one H200.", "HSE06 relaxation in our DFT code, 3 runs (261 atoms): 19 to 31 s each on one H100.", "HSE06 single point with a search for lower states in our DFT code, 3 runs (261 atoms): 46 to 91 s each on one H100.", "HISS single point with a search for lower states in our DFT code, 3 runs (261 to 262 atoms): 61 to 99 s each on one H200.", "HISS single point with a search for lower states in our DFT code, 2 runs (261 atoms): 62 to 73 s each on one H100.", "TASK single point with a search for lower states in our DFT code, 4 runs (261 to 262 atoms): 163 to 592 s each on 16 vCPUs (AMD EPYC).", "r²SCAN relaxation in our DFT code, 8 runs (261 atoms): 13 to 56 s each on one H100.", "r²SCAN single point with a search for lower states in our DFT code (261 atoms): 14 s on one H100."]}